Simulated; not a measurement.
{"formula": "InAlP2", "space_group": "P-4m2", "property": "self-trapping of a carrier as a small polaron", "of": {"carrier": "hole"}, "method": {"name": "r²SCAN supercell at one k-point, searched from several distortions in PBEsol, with the carrier's self-interaction avoided by taking its energy from an orbital of the distorted, neutral cell and its forces from a run with a twentieth of it", "program": "VASP 6.6.1, with our DFT code for the permittivities", "known_error": "In 34 cases in oxides and halides, of which only three were free holes, it agreed with measurement on whether a carrier traps itself."}, "notes": ["A starting distortion around a single atom was calculated for P and In, and for no other element.", "The remaining notes are on the crystal's structure and ground state.", "The gap in r²SCAN is typically 20 to 30% too narrow, by our tests."], "caution": "The crystal's structure or ground state is in some doubt; see the notes after the results.", "structure": {"cell": {"a": 4.017, "c": 5.693}, "sites": [["In", "1a", 0, 0, 0], ["Al", "1c", 0.5, 0.5, 0.5], ["P", "2g", 0, 0.5, 0.2725]], "relaxed_in": "r²SCAN", "starting_structure": "a calculated one, made by putting other elements into a structure from the Materials Project or the Crystallography Open Database and relaxing it with the learned potential PET-OMat"}, "values": {"trapping_energy_eV": 0.0}, "ground_state": {"method": "r²SCAN", "program": "our DFT code", "energy_above_hull_meV_per_atom": 14, "magnetic_order": "none"}, "notes_on_the_results": {"notes": ["The supercell has 48 atoms, and its images lie 10.6 Å apart. In that cell, at one mean-value k-point, away from Γ, VASP relaxed two starting distortions with PBEsol, in which none bound the hole, and then the likeliest of them with r²SCAN. In r²SCAN, at that k-point, the undistorted cell's highest filled orbital is 74% on P and 24% on In, counting only what lies within spheres about the atoms.", "No self-trapped hole was found. From the likeliest starting structure it spread too far to count as localised in both functionals, even when the forces that it exerts on the atoms were artificially increased. So the trapping energy is given as 0. A large polaron, wider than the cell, isn't ruled out.", "The remaining notes are on the crystal's structure and ground state.", "Another structure of this formula, one from Alexandria in space group I-42d, lies 14 meV per atom below the crystal."]}, "run_times": {"this_property": ["Our DFT code, r²SCAN single point (4 atoms, 96 k-points): 8 s on 4 vCPUs (Intel Xeon Platinum 8259CL).", "Our DFT code, r²SCAN DFPT Γ-point phonons, permittivity and Born charges with their ground state (4 atoms, 150 k-points, 700-point k-mesh for the density and further k-points of its own for the field's response): 51 s on 4 vCPUs (Intel Xeon)."]}}